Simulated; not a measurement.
{"formula": "Nb4Ir5Sb5", "space_group": "I-4", "property": "Mössbauer parameters", "of": {"nucleus": "193Ir"}, "method": {"name": "r²SCAN", "program": "dft", "known_error": "These runs use's own PAW data, which differ from the ground state's."}, "notes": ["Spin–orbit coupling is left out, which can move the gradients at and beside Ir and Sb. In our tests it moved some heavy elements' by next to nothing, and Bi's in Bi₂Se₃ by over half."], "caution": "The crystal's structure or ground state is in some doubt; see the notes after the results.", "values": {"sites": {"Ir1": {"isomer_shift_mm_per_s": 0.71, "quadrupole_splitting_mm_per_s": -0.39, "Vzz_1e21_V_per_m2": -2.55, "asymmetry": 0, "Vzz_axis": "along c"}, "Ir2": {"isomer_shift_mm_per_s": 0.57, "quadrupole_splitting_mm_per_s": -0.45, "Vzz_1e21_V_per_m2": -2.78, "asymmetry": 0.54, "Vzz_axis": "at 48° to its shortest bond (to Nb)"}}, "mean_isomer_shift_mm_per_s": 0.6}, "structure": {"cell": {"a": 9.739, "c": 6.22}, "sites": [["Nb", "8g", 0.0974, 0.1986, 0.2541], ["Ir", "2a", 0, 0, 0], ["Ir", "8g", 0.1084, 0.7144, 0.4763], ["Sb", "2c", 0, 0.5, 0.25], ["Sb", "8g", 0.0892, 0.2182, 0.7573]], "relaxed_in": "r²SCAN", "starting_structure": "a calculated one from the Open Quantum Materials Database"}, "ground_state": {"method": "r²SCAN", "program": "dft", "energy_above_hull_meV_per_atom": 0, "magnetic_order": "none"}, "notes_on_the_results": {"notes": ["The parameters are for atoms at rest. Velocities are for the γ ray of 73 keV. The splitting has the sign of eQVzz, for the ground level's tabulated quadrupole moment Q of +751 mb (Stone, IAEA, INDC(NDS)-0833, 2021). A site's number counts its element's sites in the structure's order.", "By Löwdin's projections in the DFT code, Ir1's d orbitals hold 8.06 electrons, and dxy + dx²−y² − (dxz + dyz)/2 − dz² is −0.01, with z along the axis of Vzz; Ir2's d orbitals hold 8.09 electrons, and dxy + dx²−y² − (dxz + dyz)/2 − dz² is −0.02, with z along the axis of Vzz. These counts move charge from anions to cations, so they compare only between sites with like neighbours, and to about 0.03 electron. A positive imbalance makes Vzz more positive, but uneven p orbitals, which aren't counted, often outweigh it.", "The isomer shift is against Ir metal, from the density at the nucleus by a straight line that is fitted to the measured shifts of 7 sites. So few sites make the known error itself unsure, and five of them are complex ions, which we calculated in salts of our own choice.", "The remaining notes are on the crystal's structure and ground state.", "Without spin–orbit coupling, a narrow gap in r²SCAN of a compound of Sb, Te, Hg or Tl can be too wide as well as too narrow."]}, "run_times": {"this_property": ["r²SCAN single point with electric field gradients (14 atoms, 160 k-points): 83 s on 4 vCPUs (Intel Xeon).", "r²SCAN single point (14 atoms, 160 k-points): 43 s on 4 vCPUs (AMD EPYC).", "Together these used 8.4 vCPU-minutes."]}}